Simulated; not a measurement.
{"material": "amorphous SiO₂/largely crystalline HfO₂ with an oxide layer of 50% La and 50% Nb", "family": "dipole layers between amorphous silica and largely crystalline hafnia", "design": {"dopant": "La", "codopant": "Nb", "share": 50}, "added_cations_1e14_per_cm2": {"La": 3.63, "Nb": 3.63}, "method": "Learned potentials made this structure. NEP89 quenched the two films, and PET-MAD relaxed them, and then, with every mass set to 25 u, melted the middle of the stack at 5000 K, held it at 3200 K for 4.5 ps, cooled it to 1400 K in 9 ps and then to 100 K, and relaxed it. r²SCAN at 500 eV (PAW, Γ point, dipole correction) then relaxed it for up to 12 steps, towards 0.12 eV/Å. Atoms tagged 0 stayed where the potentials put them, and those tagged 2 moved as one body. The undoped stacks' and crystalline oxides' values were calculated beforehand in the DFT code, with the same PAW files. A threshold shift is the vacuum step of a blank, which is the same stack with a layer of HfO₂, less this stack's.", "check_against_measurements": "This method missed its check: for six elements, differences between mean shifts were 0.32 V off, where 0.25 was allowed and predicting no change gives 0.44. That supports a large change's direction, and not its size. The other quantities are unchecked. No measured shift was compared for Nb.", "limits": "There is no silicon channel, gate metal or fixed charge, and the layer was put at the interface by hand. The potentials have no explicit long-range electrostatics. PET-MAD's energies favour large dipoles more than r²SCAN's do, so it probably exaggerates differences between layers. The slab's free faces can set its gap. The melt's height is fixed by an assumed volume for each oxide, which the added thickness mostly repeats.", "note": "This is one small glass. Its step scatters from glass to glass by 0.6 to 1.2 V, depending on the layer, so only the mean of many is a prediction. A state's shares are as the DFT code divides it among the atoms, and another division would give other shares.", "zero_of_the_shifts": "The blank only adds HfO₂ to HfO₂, which should shift nothing, yet its vacuum step lies 0.26 ± 0.05 V from that of the stack with no layer, for an unknown cause. So the zero of these shifts is unsure by about that much, and those from the blank were mostly more negative than the measured ones.", "threshold_shift_of_all_cells_V": {"mean": -0.347, "standard_error": 0.067, "cells": 127, "mean_from_the_stack_with_no_layer": -0.077}, "r2SCAN": {"vacuum_step_hafnia_less_silica_eV": -1.193, "slab_gap_eV": 3.218, "highest_filled_state_shares": {"O": 0.95, "Si": 0.0, "Hf": 0.05, "Nb": 0.0, "La": 0.0}, "lowest_empty_state_shares": {"O": 0.31, "Si": 0.01, "Hf": 0.01, "Nb": 0.62, "La": 0.04}, "threshold_shift_V": 0.194, "largest_force_left_eV_per_angstrom": 0.115, "dopants": {"La": {"effective_coordination_number": 5.06, "oxygen_bond_angstrom": 2.399, "share_of_its_oxygens_on_Si": 0.45, "share_of_its_oxygens_on_Hf": 0.45}, "Nb": {"effective_coordination_number": 4.42, "oxygen_bond_angstrom": 1.899, "share_of_its_oxygens_on_Si": 0.18, "share_of_its_oxygens_on_Hf": 0.47}}, "Si_O_Si_bridges": 41, "oxygens_on_one_Si": 14, "O_O_bonds": 0}, "structure_from_the_learned_potentials": {"cell_angstrom": [10.5, 10.5, 30.0], "elements": "O O Si Si Si Si O Si O O O Si O O O O O O O O Si Si Si Si O O O O O O O Si O O O O O O Si O Si O O O Si Si Si Si O O Si Si Si O O O Si O O O O O O Si Si Si O O O O O O Hf O O O Hf O Hf O O Hf Hf O Hf O O O O Hf O Hf Hf O O O O O O O O O O O O O O O O Hf O O Hf Hf O Hf O O O O Hf Hf Hf O Hf Hf Hf Hf O O O O O O Hf O O O O Hf Hf O O Hf Nb Nb La La O O O O O O O O O La O O O O O Nb La O Nb O", "tags": "010000111110011101010010010000100010011011011011111011111011000100110000112111222221222122211122112221212111111212222112121212211211222112112121111111111111111111111111", "positions_angstrom": [[1.488, 1.186, 7.114], [3.765, 1.29, 10.313], [5.208, 3.607, 6.458], [2.001, 6.512, 8.678], [0.108, 1.765, 7.808], [2.524, 10.424, 6.888], [3.264, 8.57, 16.317], [7.7, 1.432, 11.811], [0.66, 5.416, 13.225], [5.628, 4.753, 12.965], [7.437, 0.621, 10.452], [10.142, 4.735, 8.108], [2.964, 9.984, 8.406], [9.354, 9.362, 10.915], [4.616, 9.29, 10.048], [2.406, 7.297, 14.02], [0.076, 7.246, 5.314], [2.548, 7.584, 19.123], [6.92, 10.474, 6.326], [0.542, 1.828, 19.185], [5.449, 0.636, 6.66], [6.545, 5.991, 6.599], [5.933, 9.34, 20.032], [3.738, 6.014, 6.322], [5.057, 3.62, 8.074], [6.659, 4.292, 10.352], [7.717, 6.801, 5.843], [5.443, 2.107, 5.981], [2.614, 6.814, 5.49], [1.752, 9.341, 5.956], [2.419, 6.921, 10.185], [5.653, 4.68, 9.137], [9.348, 0.839, 7.299], [1.266, 7.563, 7.682], [6.828, 8.656, 11.05], [9.539, 5.99, 7.287], [3.376, 6.123, 7.908], [4.642, 7.18, 11.671], [0.794, 6.948, 13.842], [9.103, 8.836, 6.429], [5.212, 8.69, 11.39], [0.118, 1.853, 9.44], [10.342, 3.314, 7.328], [9.123, 2.288, 11.57], [6.807, 4.149, 11.96], [9.23, 7.217, 6.243], [1.593, 4.315, 12.419], [8.758, 0.116, 14.275], [4.39, 5.182, 9.99], [9.312, 4.179, 9.437], [10.018, 3.047, 10.391], [4.172, 0.146, 9.285], [3.614, 6.135, 10.992], [0.731, 3.805, 11.141], [0.076, 6.752, 15.279], [7.904, 7.29, 17.109], [10.499, 9.442, 12.104], [7.96, 9.428, 8.523], [1.71, 3.016, 13.333], [10.086, 10.441, 13.35], [6.523, 4.466, 6.032], [3.907, 4.44, 5.895], [3.986, 0.092, 6.14], [7.902, 9.573, 10.178], [1.427, 7.761, 6.066], [8.323, 10.082, 7.097], [6.585, 2.531, 12.185], [2.932, 5.124, 12.061], [5.176, 6.732, 6.132], [1.083, 5.178, 8.718], [6.45, 5.825, 8.25], [5.37, 0.556, 8.279], [10.174, 10.384, 19.288], [1.376, 9.874, 18.095], [7.551, 4.338, 22.864], [4.581, 8.521, 20.461], [8.29, 6.758, 19.152], [8.4, 9.324, 15.186], [7.552, 8.119, 24.243], [0.557, 6.872, 22.661], [4.052, 4.344, 22.873], [5.802, 5.454, 23.147], [4.05, 8.122, 24.248], [0.365, 8.883, 20.349], [5.802, 0.21, 23.155], [0.552, 4.343, 22.873], [9.301, 1.573, 24.635], [5.917, 2.82, 20.545], [2.301, 1.578, 24.643], [4.051, 2.874, 24.267], [5.802, 1.575, 24.633], [0.663, 6.98, 20.296], [7.775, 1.912, 20.61], [2.514, 3.076, 21.08], [2.302, 9.27, 24.68], [2.302, 4.022, 24.686], [1.899, 4.184, 16.729], [9.548, 3.597, 16.758], [9.298, 4.018, 24.685], [0.554, 9.597, 22.863], [4.044, 1.624, 22.68], [8.178, 1.717, 18.623], [2.3, 6.827, 24.626], [2.22, 5.829, 21.059], [7.55, 1.62, 22.678], [9.129, 0.408, 20.956], [10.233, 7.048, 18.342], [5.556, 5.488, 20.943], [7.482, 5.048, 18.885], [5.7, 4.332, 19.178], [6.315, 0.978, 16.416], [4.04, 6.873, 22.662], [9.674, 8.109, 16.608], [0.554, 8.12, 24.248], [5.804, 9.266, 24.675], [2.302, 0.216, 23.16], [7.552, 9.593, 22.856], [4.086, 2.771, 18.711], [9.408, 6.179, 20.75], [4.05, 9.597, 22.863], [3.218, 9.532, 18.935], [0.552, 2.873, 24.267], [3.985, 1.969, 20.591], [9.303, 6.823, 24.615], [0.557, 3.105, 20.787], [9.302, 5.454, 23.147], [2.301, 5.46, 23.152], [3.971, 6.617, 20.514], [6.049, 0.198, 20.931], [5.805, 4.02, 24.686], [1.033, 1.643, 16.45], [5.307, 9.843, 18.592], [5.8, 6.826, 24.613], [0.553, 1.625, 22.68], [7.552, 2.871, 24.263], [9.106, 3.255, 21.022], [2.975, 10.491, 14.597], [9.3, 9.263, 24.673], [6.114, 3.402, 17.32], [7.8, 2.358, 16.794], [9.303, 0.21, 23.156], [0.558, 9.325, 15.651], [7.55, 6.866, 22.659], [4.658, 1.993, 16.915], [5.557, 4.346, 14.824], [1.815, 10.489, 16.252], [2.832, 1.072, 12.311], [6.505, 9.071, 16.654], [7.347, 3.848, 15.155], [0.119, 7.95, 12.784], [8.209, 4.639, 12.555], [7.15, 8.334, 19.748], [7.666, 0.429, 13.085], [4.407, 2.899, 15.137], [8.851, 1.497, 15.158], [2.938, 0.265, 20.439], [4.501, 9.522, 12.636], [9.503, 3.74, 14.131], [9.094, 9.627, 17.859], [4.787, 5.697, 15.735], [3.468, 0.453, 17.332], [0.671, 4.385, 19.205], [4.338, 5.723, 18.673], [3.724, 8.683, 14.388], [2.821, 6.288, 17.007], [1.404, 10.017, 11.628], [0.641, 3.263, 17.65], [5.415, 8.263, 14.762]]}, "structure_after_r2SCAN": {"cell_angstrom": [10.5, 10.5, 30.0], "elements": "O O Si Si Si Si O Si O O O Si O O O O O O O O Si Si Si Si O O O O O O O Si O O O O O O Si O Si O O O Si Si Si Si O O Si Si Si O O O Si O O O O O O Si Si Si O O O O O O Hf O O O Hf O Hf O O Hf Hf O Hf O O O O Hf O Hf Hf O O O O O O O O O O O O O O O O Hf O O Hf Hf O Hf O O O O Hf Hf Hf O Hf Hf Hf Hf O O O O O O Hf O O O O Hf Hf O O Hf Nb Nb La La O O O O O O O O O La O O O O O Nb La O Nb O", "tags": "010000111110011101010010010000100010011011011011111011111011000100110000112111222221222122211122112221212111111212222112121212211211222112112121111111111111111111111111", "positions_angstrom": [[1.488, 1.186, 7.114], [3.785, 1.3, 10.302], [5.208, 3.607, 6.458], [2.001, 6.512, 8.678], [0.108, 1.765, 7.808], [2.524, 10.424, 6.888], [3.458, 8.632, 16.191], [7.772, 1.439, 11.784], [0.752, 5.456, 13.153], [5.734, 4.813, 12.871], [7.506, 0.637, 10.421], [10.142, 4.735, 8.108], [2.964, 9.984, 8.406], [9.404, 9.32, 10.858], [4.65, 9.28, 10.002], [2.538, 7.326, 13.908], [0.076, 7.246, 5.314], [2.675, 7.699, 18.948], [6.92, 10.474, 6.326], [0.738, 1.93, 18.994], [5.449, 0.636, 6.66], [6.545, 5.991, 6.599], [6.08, 9.476, 19.805], [3.738, 6.014, 6.322], [5.057, 3.62, 8.074], [6.678, 4.212, 10.286], [7.717, 6.801, 5.843], [5.443, 2.107, 5.981], [2.614, 6.814, 5.49], [1.752, 9.341, 5.956], [2.426, 6.92, 10.187], [5.653, 4.68, 9.137], [9.348, 0.839, 7.299], [1.266, 7.563, 7.682], [6.87, 8.666, 11.026], [9.539, 5.99, 7.287], [3.376, 6.123, 7.908], [4.638, 7.254, 11.702], [0.934, 6.971, 13.79], [9.103, 8.836, 6.429], [5.263, 8.733, 11.354], [0.14, 1.858, 9.435], [10.342, 3.314, 7.328], [9.204, 2.283, 11.566], [6.9, 4.172, 11.889], [9.23, 7.217, 6.243], [1.67, 4.334, 12.374], [8.885, 0.12, 14.156], [4.447, 5.259, 9.996], [9.328, 4.182, 9.445], [10.062, 3.063, 10.38], [4.172, 0.146, 9.285], [3.649, 6.184, 10.997], [0.791, 3.819, 11.108], [0.335, 6.76, 15.279], [8.06, 7.316, 16.964], [10.579, 9.392, 12.012], [7.96, 9.428, 8.523], [1.737, 3.036, 13.293], [10.198, 10.48, 13.198], [6.523, 4.466, 6.032], [3.907, 4.44, 5.895], [3.986, 0.092, 6.14], [7.944, 9.576, 10.163], [1.427, 7.761, 6.066], [8.323, 10.082, 7.097], [6.702, 2.561, 12.197], [3.021, 5.116, 12.041], [5.176, 6.732, 6.132], [1.083, 5.178, 8.718], [6.45, 5.825, 8.25], [5.37, 0.556, 8.279], [10.298, 10.506, 19.081], [1.491, 9.934, 17.907], [7.753, 4.489, 22.637], [4.732, 8.651, 20.231], [8.435, 6.805, 19.01], [8.548, 9.312, 15.042], [7.753, 8.27, 24.016], [0.758, 7.023, 22.435], [4.253, 4.495, 22.647], [6.004, 5.606, 22.92], [4.251, 8.273, 24.022], [0.484, 9.009, 20.149], [6.003, 0.362, 22.929], [0.753, 4.494, 22.646], [9.503, 1.724, 24.409], [6.089, 2.941, 20.317], [2.502, 1.729, 24.416], [4.253, 3.025, 24.04], [6.003, 1.726, 24.406], [0.825, 7.115, 20.139], [7.973, 2.087, 20.402], [2.716, 3.227, 20.87], [2.503, 9.421, 24.453], [2.503, 4.174, 24.459], [2.084, 4.188, 16.516], [9.693, 3.672, 16.541], [9.499, 4.169, 24.458], [0.756, 9.748, 22.636], [4.245, 1.776, 22.453], [8.388, 1.806, 18.426], [2.502, 6.979, 24.4], [2.403, 5.944, 20.844], [7.752, 1.771, 22.451], [9.31, 0.566, 20.754], [10.372, 7.131, 18.21], [5.747, 5.629, 20.701], [7.666, 5.081, 18.692], [5.842, 4.445, 18.951], [6.471, 1.03, 16.27], [4.241, 7.024, 22.436], [9.82, 8.156, 16.479], [0.755, 8.271, 24.021], [6.005, 9.417, 24.448], [2.503, 0.367, 22.934], [7.753, 9.744, 22.63], [4.243, 2.87, 18.503], [9.584, 6.254, 20.59], [4.251, 9.748, 22.636], [3.345, 9.648, 18.746], [0.753, 3.024, 24.041], [4.149, 2.088, 20.378], [9.504, 6.974, 24.388], [0.755, 3.233, 20.567], [9.503, 5.605, 22.92], [2.503, 5.611, 22.925], [4.141, 6.74, 20.289], [6.228, 0.312, 20.721], [6.006, 4.171, 24.459], [1.078, 1.677, 16.268], [5.432, 10.02, 18.391], [6.001, 6.977, 24.387], [0.755, 1.776, 22.454], [7.753, 3.022, 24.037], [9.31, 3.406, 20.814], [3.101, 10.51, 14.472], [9.502, 9.414, 24.446], [6.239, 3.497, 17.088], [7.941, 2.431, 16.608], [9.504, 0.361, 22.929], [0.684, 9.363, 15.465], [7.751, 7.018, 22.432], [4.806, 2.037, 16.736], [5.67, 4.393, 14.726], [1.908, 10.555, 16.079], [2.778, 1.054, 12.256], [6.669, 9.104, 16.534], [7.484, 3.887, 14.97], [0.153, 7.943, 12.778], [8.324, 4.699, 12.378], [7.266, 8.443, 19.475], [7.738, 0.399, 13.02], [4.524, 2.93, 14.97], [8.985, 1.499, 15.027], [3.08, 0.391, 20.245], [4.614, 9.631, 12.569], [9.604, 3.735, 13.948], [9.217, 9.695, 17.679], [4.876, 5.75, 15.6], [3.547, 0.561, 17.154], [0.837, 4.49, 18.969], [4.474, 5.831, 18.462], [3.89, 8.7, 14.266], [2.862, 6.355, 16.842], [1.498, 9.885, 11.506], [0.788, 3.333, 17.437], [5.581, 8.288, 14.616]]}, "run_times": ["melt and quench of 2 cells with the learned potential PET-MAD, 64 runs (168 atoms): 2,417 to 5,120 s each on 4 vCPUs (AMD EPYC, Intel Xeon).", "r²SCAN relaxation, 127 runs (168 atoms): 125 to 1,059 s each on 16 vCPUs (AMD EPYC, Intel Xeon).", "HSE06 single point, 4 runs (168 atoms): 414 to 1,059 s each on 16 vCPUs (AMD EPYC, Intel Xeon)."]}